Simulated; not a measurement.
{"step": "CH2C(O)O* + O* → CHC(O)O* + OH*", "face": "Ru(10-11)", "about": "Part of a network of reactions for the thermal atomic layer deposition of Ru on itself. The slab was cut from the crystal at rev-vdW-DF2's lattice (a = 2.711, c = 4.276 Å), and is 6.5 Å thick, with its lowest 50% of atoms held. In rev-vdW-DF2 its surface energy is 10% above that of the lowest face that was tried, (0001). In rev-vdW-DF2's tests of this slab with Cl, CO and an adatom, a finer k-mesh than the energies' moved an energy of adsorption by up to 0.02 eV (1.0%), a wider cell (where the site was the same) by 0.008 eV (0.4%), and more held layers by 0.09 eV (4.8%), where the percentages are of those energies' mean size.", "method": "Plane-wave PAW DFT in our DFT code. rev-vdW-DF2 made the structures and vibrations, from starts that learned potentials proposed, and r²SCAN+rVV10, optB88-vdW and RPBE are single points on those structures. optB88-vdW is close kin to rev-vdW-DF2, so their agreement shows little, and RPBE has no dispersion, so it binds large fragments too weakly. A star marks what is adsorbed. Each fragment is alone in its cell on a clean face, where a film that grows is crowded and rough. Energies are electronic, with no zero-point energy unless they say so. The slab is Ru56, with its lowest 28 atoms held, in a cell of 0.93 nm² by 22.5 Å, with a dipole correction. Its k-mesh is 2×2 shifted for structures and 3×3 for energies, which are extrapolated from a Gaussian smearing of 0.2 eV. Each energy had a search for lower electronic states. rev-vdW-DF2's also tested for a magnet, and the other methods have spin only where it found one. Wavenumbers are with the slab held still, so by the reduced mass the stretch of a bond to one of its atoms is too low, by up to about half where that atom is much the lighter. Reactants and products are each at their lowest found, and apart, from runs that aren't among those timed here. Atoms count as bonded within 1.22 times the sum of their covalent radii plus 0.1 Å, and hollows of different stacking aren't told apart.", "search": "The learned potential PET-MAD began 18 scans and 40 guesses with the bonds half made, and refined the lowest, which it also tried at 24 other places. Another learned potential climbed from 32 copies of the lowest tops. DFT tried 3 of the lowest paths, and a lower one may exist. Moves between sites and conformers are taken to be faster than the step. One calculator jumped between all these structures, which is the likely cause of any warning on its trajectory's energy.", "known_errors": ["Against 15 barriers of small molecules on Ru, Rh, Ir and NiAl, derived from measurements (three are those of functionals that match molecular beams, one of them RPBE), the mean absolute error was 0.41 eV (46% of the mean size) in rev-vdW-DF2, 0.50 (55%) in r²SCAN+rVV10, 0.35 (39%) in optB88-vdW and 0.16 (18%) in RPBE. On average rev-vdW-DF2 put the 7 from the gas 0.56 eV (77%) too low, the 5 splittings on the surface 0.29 eV (31%) too low and the 3 recombinations 0.28 eV (22%) too high. In rev-vdW-DF2, 29 differences between them of over 0.2 eV (0.87 on average) were 58% off, and 86% had the right sign. So rev-vdW-DF2 missed our pass mark (0.2 eV and 25%, with differences under 50% off and 85% right in sign). RPBE met it. Trends between faces are barely tested. No measured case had a halogen, a precursor or a large ligand, or was on Mo or a silicide.", "A random 162 steps were searched again on PET-MAD alone, about three times as hard and from another seed. In rev-vdW-DF2 its top was over 0.1 eV lower (about 14% of a typical barrier) in 24, and that much higher in 11. Only 10 of the lower ones were converged saddles that lead to the products, and those were at most 0.5 eV lower.", "As a test of the program alone, VASP made r²SCAN+rVV10 single points on the same structures for 1099 steps of smaller fragments without spin. Its barriers differed from our DFT code's by a mean 0.004 eV (0.6% of their mean size), and by at most 0.03."], "outcome": "The top is a saddle that was converged on DFT's forces, with a negative curvature along its mode. DFT relaxations from its two sides gave the structures before and after it. Those could stop at 0.05 eV/Å, so either may be a shelf and no true minimum.", "top_above_the_reactants_eV": {"rev-vdW-DF2": 1.62, "r²SCAN+rVV10": 1.77, "optB88-vdW": 1.64, "RPBE": 1.45, "range": "0.32 eV, 20% of their mean size (0.15 eV without RPBE)"}, "reaction_energy_eV": {"rev-vdW-DF2": 0.67, "r²SCAN+rVV10": 0.73, "optB88-vdW": 0.65, "RPBE": 0.51, "range": "0.22 eV, 34% of their mean size (0.08 eV without RPBE)", "signs": "agree"}, "rates": {"about": "By transition-state theory, at kT/h over the highest in free energy of the top and the two sides, with no tunnelling, diffusion or count of equivalent paths. Where two fragments meet, a constant is per site, and is to be multiplied by both coverages. The adsorbate's atoms vibrate harmonically on a rigid slab, with imaginary modes and those under 50 cm⁻¹ raised to that, which understates the entropy of what is loosely bound.", "°C": [200, 300, 400], "forward": {"rev-vdW-DF2_zero_point_change_to_the_top_eV": -0.15, "rev-vdW-DF2_prefactor_over_the_top_at_300_°C_per_s": "1.9e+13", "log10_rate_constant_per_s": {"rev-vdW-DF2": [-2.4, 0.4, 2.4], "r²SCAN+rVV10": [-4.0, -0.9, 1.2], "optB88-vdW": [-2.7, 0.2, 2.2], "RPBE": [-0.7, 1.8, 3.6], "range": [3.3, 2.7, 2.4], "range_without_RPBE": [1.6, 1.3, 1.2]}}, "backward": {"rev-vdW-DF2_zero_point_change_to_the_top_eV": -0.13, "rev-vdW-DF2_prefactor_over_the_top_at_300_°C_per_s": "4.1e+12", "log10_rate_constant_per_s": {"rev-vdW-DF2": [3.9, 5.4, 6.5], "r²SCAN+rVV10": [2.9, 4.6, 5.8], "optB88-vdW": [3.4, 5.0, 6.2], "RPBE": [3.9, 5.4, 6.5], "range": [1.0, 0.8, 0.7], "range_without_RPBE": [1.0, 0.8, 0.7]}}}, "in_rev-vdW-DF2": {"apart": {"CH2C(O)O*": "C to 1 Ru (×2); O to 2 Ru; O to 1 Ru", "O*": "O to 3 Ru", "CHC(O)O*": "C to 2 Ru; O to 2 Ru", "OH*": "O to 3 Ru"}, "along_the_path": {"before": {"eV_against_the_top_on_the_structures_mesh": -0.9, "parting_C1–H2_Å": 1.1, "forming_H2–O7_Å": 2.69, "bonded": "C to 2 Ru; H to 1 Ru; O to 2 Ru; O to 3 Ru"}, "top": {"eV_against_the_top_on_the_structures_mesh": 0.0, "parting_C1–H2_Å": 1.45, "forming_H2–O7_Å": 1.28, "bonded": "C to 2 Ru; H to 1 Ru; O to 2 Ru; O to 3 Ru"}, "after": {"eV_against_the_top_on_the_structures_mesh": -0.95, "parting_C1–H2_Å": 2.88, "forming_H2–O7_Å": 0.99, "bonded": "C to 2 Ru; O to 2 Ru (×2)"}}, "at_the_top": {"bonds_to_the_slab_Å": {"C1–Ru(s)": [2.14, 2.19], "H2–Ru(s)": [1.94], "O6–Ru(s)": [2.08, 2.1], "O7–Ru(s)": [2.05, 2.06, 2.22]}, "own_bonds_Å": {"C1–H3": 1.1, "C1–C4": 1.48, "C4–O5": 1.21, "C4–O6": 1.41}, "bader_charge_e": -1.56, "bader_charges_e": {"C1": -0.46, "H2": 0.39, "H3": 0.07, "C4": 1.42, "O5": -1.08, "O6": -0.98, "O7": -0.92}, "work_function_eV": {"clean": 5.2, "with_it": 5.93}, "d_band_centre_of_the_bonded_atoms_when_clean_eV": -1.38, "largest_move_of_a_slab_atom_Å": 0.11, "wavenumbers_cm-1": "1495i 63 129 231 257 293 305 338 406 500 579 643 688 746 771 989 1044 1139 1332 1708 2962", "structure_Å": "C1 0.00 0.00 1.62; H2 1.45 -0.11 1.69; H3 -0.16 -0.84 2.32; C4 -0.17 1.30 2.31; O5 -0.42 1.45 3.48; O6 -0.01 2.44 1.50; O7 2.69 -0.19 1.39; Ru(s) 1.16 -0.20 -0.22; Ru(s) -1.48 -0.22 0.09; Ru(s) 1.16 2.54 -0.24; Ru(s) -1.52 2.57 0.09; Ru(s) 3.45 1.17 0.05; Ru(s) 3.42 -1.57 0.04"}}, "run_times": ["a search for a fragment's poses with the learned potential PET-MAD (62 atoms): 240 s on 16 vCPUs (AMD EPYC).", "a search for a step's saddles with the learned potential PET-MAD (63 atoms): 1,738 s on 16 vCPUs (Intel Xeon).", "rev-vdW-DF2 search for a saddle and its ends in our DFT code, with the learned potential PET-MAD choosing the steps, 2 runs (63 atoms): 624 to 1,206 s each on 16 vCPUs (AMD EPYC, Intel Xeon).", "rev-vdW-DF2 relaxation of a slab in our DFT code (56 atoms): 27 s on 16 vCPUs (AMD EPYC).", "rev-vdW-DF2 single point on a slab in our DFT code, with a search for lower electronic states, 3 runs (56 to 63 atoms): 19 to 218 s each on 16 vCPUs (AMD EPYC).", "r²SCAN+rVV10 single point on a slab in our DFT code, with a search for lower electronic states, 2 runs (56 to 63 atoms): 134 to 138 s each on 16 vCPUs (AMD EPYC).", "optB88-vdW single point on a slab in our DFT code, with a search for lower electronic states, 2 runs (56 to 63 atoms): 45 to 52 s each on 16 vCPUs (AMD EPYC, Intel Xeon).", "RPBE single point on a slab in our DFT code, with a search for lower electronic states, 2 runs (56 to 63 atoms): 43 to 65 s each on 16 vCPUs (Intel Xeon).", "searches for saddles and their ends with a learned potential, and not DFT (63 atoms): 15 s on one shared H100.", "rev-vdW-DF2 force constants of an adsorbate by finite differences in our DFT code, 2 runs (63 atoms): 150 to 586 s each on 16 vCPUs (AMD EPYC, Intel Xeon)."]}